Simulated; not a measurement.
{"formula": "BTe3O3F15", "space_group": "P6_3/m", "property": "electric field gradients and quadrupole couplings", "method": {"name": "r²SCAN+rVV10", "program": "dft", "known_error": "In our tests on 74 crystals, 83 quadrupole couplings of various elements lay typically 10% from the measured ones, and within 25% four times in five, though small ones can be far off."}, "notes": ["The gradients are for atoms at rest. Vzz is the tensor's principal value of largest size. A coupling is the size of eQVzz/h, for the isotope's tabulated quadrupole moment Q (Stone, IAEA, INDC(NDS)-0833, 2021). A site's number counts its element's sites in the structure's order.", "Spin–orbit coupling is left out, which can move the gradients at and beside Te. In our tests it moved some heavy elements' by next to nothing, and Bi's in Bi₂Se₃ by over half.", "The remaining notes are on the crystal's structure and ground state.", "In a crystal of molecules, the gap in r²SCAN+rVV10 was typically 35 to 45% narrower than by G₀W₀ in our tests."], "structure": {"cell": {"a": 9.01, "c": 8.591}, "sites": [["B", "2c", "1/3", "2/3", 0.25], ["Te", "6h", -0.0091, 0.3526, 0.25], ["O", "6h", 0.1582, 0.5881, 0.25], ["F", "6h", 0.3044, 0.1782, 0.25], ["F", "12i", 0.1026, 0.3031, 0.0971], ["F", "12i", 0.1293, 0.6045, 0.6007]], "relaxed_in": "r²SCAN+rVV10", "starting_structure": "a measured one from the Crystallography Open Database"}, "values": {"sites": {"B": {"Vzz_1e21_V_per_m2": 2.35, "asymmetry": 0.0, "Vzz_axis": "along c", "isotope": "11B", "quadrupole_coupling_size_MHz": 2.31, "highest_NQR_line_MHz": 1.15}, "Te": {"Vzz_1e21_V_per_m2": -4.53, "asymmetry": 0.29}, "O": {"Vzz_1e21_V_per_m2": 13.1, "asymmetry": 0.19, "isotope": "17O", "quadrupole_coupling_size_MHz": 8.11, "highest_NQR_line_MHz": 2.42}, "F1": {"Vzz_1e21_V_per_m2": 20.3, "asymmetry": 0.02}, "F2": {"Vzz_1e21_V_per_m2": 20.0, "asymmetry": 0.01}, "F3": {"Vzz_1e21_V_per_m2": 20.2, "asymmetry": 0.02}}}, "ground_state": {"method": "r²SCAN+rVV10", "program": "dft", "energy_above_hull_meV_per_atom": 3, "magnetic_order": "none"}, "notes_on_the_results": {"notes": ["By Löwdin's projections, B's p orbital along the axis of Vzz holds 0.49 electrons, and the two across it 0.61 each on average. These counts move charge from anions to cations, so they compare only between sites with like neighbours, and to about 0.03 electron. In our tests an imbalance of under 0.2 electron followed the gradient poorly.", "The remaining notes are on the crystal's structure and ground state.", "Its volume ends 11% smaller and its cell's c ends 7% shorter than in the measured structure from which it began. The calculation leaves out thermal and zero-point expansion."]}, "run_times": {"this_property": ["r²SCAN+rVV10 single point with electric field gradients (44 atoms, 80 k-points): 26 s on 16 vCPUs (Intel Xeon).", "r²SCAN+rVV10 single point (44 atoms, 80 k-points): 25 s on 16 vCPUs (Intel Xeon).", "Together these used 14 vCPU-minutes."]}}